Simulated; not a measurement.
{"material": "amorphous Sc₀.₆Zr₀.₄O₁.₇ on SiGe", "family": "amorphous insulators on silicon, germanium and other cubic channels", "design": {"channel": "SiGe", "host": "Sc", "guest": "Zr", "share": 0.4, "nitrogen": 0}, "what": "one periodic stack of amorphous Sc₀.₆Zr₀.₄O₁.₇ and SiGe(001), with two interfaces", "formula": "Sc26Zr17Ge44O89Si44", "method": "A stack is periodic, with two abrupt interfaces on SiGe(001), and has no native oxide, interlayer, hydrogen or fixed charge. The insulator has just enough extra anions to take the electrons of the faces' cut bonds. The channel is an unstrained, ordered cell of eight atoms, and not a random alloy. The insulator was melted and quenched between the faces by the learned potential PET-MAD, with every mass set to 25 u, under restraints that keep the channel whole, its back bonds free of anions, the anions apart and the film unpolarised. Then r²SCAN relaxed it for up to about eight steps at one k-point, with the channel's inner planes held, and lined up the two sides by the potentials at their atoms. The insulator's edges are medians over 6 cells of the glass alone, which PET-MAD quenched and r²SCAN relaxed. They are from PBE0 with 1/ε∞ of exact exchange, in one snapshot of PET-MAD's zero-point and 300 K vibrations. The channel's edges are HSE06's at r²SCAN's lattice, with the valence edge raised as spin–orbit coupling raises r²SCAN's. The code is our DFT code, but for the channel's lattice and spin–orbit shift and the glass's ε∞, which are VASP's.", "check_against_measurements": {"summary": "This method failed its check, against internal photoemission from one group on 12 channels and photoemission from seven groups on silicon. Between channels, a change in the insulator's conduction edge over the channel's valence edge was 0.68 eV off (root mean square), where 0.5 was allowed and predicting no change gives 0.70. A change of insulator was 0.69 eV off for electrons, against 0.64, and 0.87 for holes, against 0.92. Without silica, both were about twice as far off as predicting no change. Against internal photoemission, the conduction edges of insulators other than silica lay 0.5 eV too low on silicon, on average, and 0.5 eV too high on germanium. Barriers for holes were 0.7 eV too high on average, and Al₂O₃'s and HfO₂'s on silicon 0.9 to 2.3 eV too high. Nine of the alloy channels weren't compared, SiGe among them. The channel's gap, which the barrier for electrons subtracts, is unchecked, as are the density, the permittivity and the bonds.", "properties": {}}, "caveats": ["The potential feels no long-range field, and it sets where the ions near the interface end up, and so the interface's dipole. Melting eight pairs again in r²SCAN moved their mean barriers by up to 0.7 eV, and the standard errors leave that out.", "A stack has a gap if r²SCAN gives it over 0.3 eV at its one k-point. The others are averaged in, and the mean is unsound if they are the majority.", "By our own rule, a cell is partly crystallised if its cations' strongest Bragg peak is over half a perfect crystal's. Glassy ones have 0.15 to 0.4 of it, and some lie between.", "The hybrid's gaps of these glasses can miss those of real films by about 2 eV either way. Silica's is 9.9 eV against a measured 8.9 (Afanas'ev and Stesmans, 2000)."], "this_stack": {"electron_barrier_ev": 1.884, "hole_barrier_ev": 2.872, "r2scan_gap_at_one_k_point_ev": 1.166}, "mean_of_all_stacks": {"electron_barrier_ev": 1.908, "hole_barrier_ev": 2.847, "percent_with_a_gap": 100.0}, "partly_crystallised": false, "strongest_bragg_peak_of_the_cations": 0.235, "mean_atom_of_the_channel_faces": {"bonds_to_insulator_anions": 2.0, "bonds_to_insulator_cations": 0.0, "bonds_along_the_face": 0.0, "share_with_under_four_bonds": 0.0}, "largest_force_left_ev_angstrom": 0.066, "quench_ps": 14.1, "structure_from_learned_potential": {"lattice_angstrom": [[11.106, 0.0, 0.0], [0.0, 11.106, 0.0], [0.0, 0.0, 30.151]], "sites_fractional": [["Si", 0.964, 0.9553, 0.4642], ["Ge", 0.2611, 0.2609, 0.4651], ["Si", 0.0366, 0.522, 0.463], ["Ge", 0.2277, 0.7544, 0.4644], ["Si", 0.5259, 0.0173, 0.4594], ["Ge", 0.7213, 0.2423, 0.4607], ["Si", 0.5468, 0.5425, 0.4633], ["Ge", 0.7582, 0.7525, 0.4458], ["Si", 0.1349, 0.3832, 0.4161], ["Ge", 0.3821, 0.1276, 0.4169], ["Si", 0.1117, 0.8769, 0.4138], ["Ge", 0.3846, 0.6361, 0.4211], ["Si", 0.6168, 0.3847, 0.4145], ["Ge", 0.8837, 0.127, 0.4216], ["Si", 0.6213, 0.8835, 0.4096], ["Ge", 0.8932, 0.6134, 0.4121], ["Si", 0.0074, 0.2524, 0.3721], ["Ge", 0.2468, 0.0039, 0.3708], ["Si", 0.0043, 0.7484, 0.3667], ["Ge", 0.2569, 0.5083, 0.3704], ["Si", 0.5008, 0.2528, 0.3689], ["Ge", 0.7552, 0.0097, 0.3688], ["Si", 0.5013, 0.7518, 0.3683], ["Ge", 0.7494, 0.4992, 0.3682], ["Si", 0.1223, 0.125, 0.3223], ["Ge", 0.3778, 0.375, 0.3223], ["Si", 0.1223, 0.625, 0.3223], ["Ge", 0.3778, 0.875, 0.3223], ["Si", 0.6223, 0.125, 0.3223], ["Ge", 0.8778, 0.375, 0.3223], ["Si", 0.6223, 0.625, 0.3223], ["Ge", 0.8778, 0.875, 0.3223], ["Si", 0.0027, 0.0, 0.2763], ["Ge", 0.2472, 0.25, 0.2763], ["Si", 0.0027, 0.5, 0.2763], ["Ge", 0.2472, 0.75, 0.2763], ["Si", 0.5027, 0.0, 0.2763], ["Ge", 0.7472, 0.25, 0.2763], ["Si", 0.5027, 0.5, 0.2763], ["Ge", 0.7472, 0.75, 0.2763], ["Si", 0.1223, 0.375, 0.2302], ["Ge", 0.3778, 0.125, 0.2302], ["Si", 0.1223, 0.875, 0.2302], ["Ge", 0.3778, 0.625, 0.2302], ["Si", 0.6223, 0.375, 0.2302], ["Ge", 0.8778, 0.125, 0.2302], ["Si", 0.6223, 0.875, 0.2302], ["Ge", 0.8778, 0.625, 0.2302], ["Si", 0.0027, 0.25, 0.1842], ["Ge", 0.2472, 0.0, 0.1842], ["Si", 0.0027, 0.75, 0.1842], ["Ge", 0.2472, 0.5, 0.1842], ["Si", 0.5027, 0.25, 0.1842], ["Ge", 0.7472, 0.0, 0.1842], ["Si", 0.5027, 0.75, 0.1842], ["Ge", 0.7472, 0.5, 0.1842], ["Si", 0.1223, 0.125, 0.1381], ["Ge", 0.3778, 0.375, 0.1381], ["Si", 0.1223, 0.625, 0.1381], ["Ge", 0.3778, 0.875, 0.1381], ["Si", 0.6223, 0.125, 0.1381], ["Ge", 0.8778, 0.375, 0.1381], ["Si", 0.6223, 0.625, 0.1381], ["Ge", 0.8778, 0.875, 0.1381], ["Si", 0.9961, 0.0105, 0.0909], ["Ge", 0.2527, 0.2445, 0.0914], ["Si", 0.0003, 0.5004, 0.0898], ["Ge", 0.2486, 0.7498, 0.0926], ["Si", 0.5055, 0.9968, 0.0927], ["Ge", 0.75, 0.2537, 0.0895], ["Si", 0.5035, 0.5005, 0.0922], ["Ge", 0.7532, 0.7471, 0.0906], ["Si", 0.1283, 0.3729, 0.0467], ["Ge", 0.3868, 0.1191, 0.0452], ["Si", 0.1159, 0.8767, 0.0505], ["Ge", 0.3946, 0.638, 0.0471], ["Si", 0.6178, 0.3768, 0.0445], ["Ge", 0.8877, 0.1438, 0.0391], ["Si", 0.6319, 0.8803, 0.047], ["Ge", 0.8773, 0.6239, 0.0395], ["Si", 0.0508, 0.2412, 0.9921], ["Ge", 0.243, 0.9937, 0.0025], ["Si", 0.0252, 0.7432, 0.0003], ["Ge", 0.247, 0.5186, 0.0071], ["Si", 0.5197, 0.2314, 0.9992], ["Ge", 0.7357, 0.0259, 0.999], ["Si", 0.5296, 0.7496, 0.9991], ["Ge", 0.7183, 0.5207, 0.9941], ["O", 0.7372, 0.8918, 0.6728], ["Zr", 0.7124, 0.2336, 0.5758], ["Sc", 0.4996, 0.3561, 0.7885], ["O", 0.4674, 0.9534, 0.5008], ["Sc", 0.4861, 0.6926, 0.636], ["Sc", 0.5998, 0.1038, 0.8368], ["O", 0.8575, 0.8562, 0.4769], ["O", 0.3264, 0.7467, 0.6043], ["O", 0.659, 0.0617, 0.5917], ["Sc", 0.3288, 0.0721, 0.8343], ["Zr", 0.1383, 0.0833, 0.9135], ["O", 0.1127, 0.4611, 0.7542], ["O", 0.7879, 0.9696, 0.9491], ["O", 0.7252, 0.306, 0.5137], ["O", 0.6228, 0.1367, 0.9829], ["O", 0.8697, 0.3569, 0.7335], ["O", 0.2871, 0.2683, 0.6572], ["O", 0.6595, 0.6392, 0.4753], ["O", 0.4647, 0.8287, 0.9624], ["Sc", 0.8111, 0.9833, 0.8851], ["Sc", 0.9879, 0.0963, 0.7176], ["O", 0.406, 0.9079, 0.8307], ["Zr", 0.4236, 0.4057, 0.5619], ["Sc", 0.4218, 0.8556, 0.553], ["O", 0.2318, 0.1078, 0.7774], ["O", 0.5285, 0.5379, 0.6001], ["O", 0.1128, 0.2336, 0.7112], ["O", 0.9835, 0.9347, 0.7585], ["Zr", 0.1896, 0.6015, 0.6278], ["O", 0.7481, 0.3034, 0.6359], ["Zr", 0.9023, 0.7702, 0.7857], ["O", 0.5483, 0.7076, 0.6999], ["O", 0.9795, 0.0723, 0.8858], ["O", 0.5943, 0.7819, 0.5538], ["Sc", 0.4392, 0.2573, 0.8949], ["O", 0.1755, 0.9753, 0.8535], ["Zr", 0.9523, 0.512, 0.7203], ["O", 0.1274, 0.1123, 0.9865], ["O", 0.2429, 0.9518, 0.9451], ["O", 0.3656, 0.4287, 0.8763], ["Sc", 0.1931, 0.0236, 0.5399], ["O", 0.8682, 0.9024, 0.5883], ["O", 0.0896, 0.7498, 0.7982], ["Zr", 0.6904, 0.876, 0.6035], ["Sc", 0.9325, 0.5261, 0.5641], ["O", 0.0029, 0.1778, 0.786], ["O", 0.3481, 0.5812, 0.6738], ["Sc", 0.6804, 0.479, 0.6366], ["O", 0.2487, 0.2038, 0.886], ["O", 0.3394, 0.3383, 0.5077], ["O", 0.7892, 0.5456, 0.6859], ["O", 0.1149, 0.6383, 0.4812], ["O", 0.1384, 0.3755, 0.8326], ["O", 0.1441, 0.6498, 0.9974], ["O", 0.8857, 0.1697, 0.5587], ["Zr", 0.1708, 0.6742, 0.9242], ["Zr", 0.1019, 0.5556, 0.8133], ["O", 0.2764, 0.6101, 0.8111], ["O", 0.9271, 0.5835, 0.7877], ["Sc", 0.6714, 0.0045, 0.7227], ["O", 0.8055, 0.1225, 0.7292], ["O", 0.4434, 0.2915, 0.9602], ["O", 0.6855, 0.6928, 0.628], ["Sc", 0.0272, 0.2664, 0.5384], ["O", 0.1638, 0.7561, 0.666], ["Sc", 0.7009, 0.2644, 0.6993], ["O", 0.2802, 0.8033, 0.748], ["O", 0.3013, 0.7328, 0.8852], ["O", 0.1209, 0.1649, 0.5841], ["Sc", 0.9762, 0.7997, 0.5529], ["Zr", 0.8289, 0.2523, 0.7922], ["O", 0.5119, 0.8884, 0.6224], ["O", 0.1082, 0.9268, 0.5917], ["O", 0.1552, 0.173, 0.497], ["Sc", 0.0178, 0.0119, 0.8217], ["O", 0.5199, 0.2656, 0.5852], ["Sc", 0.2761, 0.1281, 0.7093], ["O", 0.0275, 0.9627, 0.5129], ["Sc", 0.5833, 0.8368, 0.8124], ["Sc", 0.4666, 0.8863, 0.8992], ["O", 0.6239, 0.2591, 0.8827], ["Sc", 0.6674, 0.617, 0.549], ["Zr", 0.1631, 0.2844, 0.7754], ["O", 0.4524, 0.0719, 0.8889], ["O", 0.7853, 0.1118, 0.8321], ["Zr", 0.7345, 0.7214, 0.6967], ["O", 0.8409, 0.3744, 0.8402], ["O", 0.9873, 0.4425, 0.5048], ["O", 0.436, 0.4889, 0.7495], ["O", 0.9712, 0.158, 0.6532], ["O", 0.5792, 0.4792, 0.8369], ["O", 0.481, 0.6981, 0.7946], ["O", 0.5856, 0.9991, 0.7799], ["Sc", 0.969, 0.0546, 0.6004], ["O", 0.0215, 0.378, 0.5896], ["O", 0.1376, 0.9879, 0.6906], ["Zr", 0.7063, 0.4116, 0.8787], ["O", 0.6518, 0.2774, 0.7703], ["O", 0.7276, 0.7927, 0.763], ["O", 0.6263, 0.1157, 0.4734], ["O", 0.6173, 0.643, 0.981], ["O", 0.0803, 0.4802, 0.6659], ["O", 0.4449, 0.215, 0.8234], ["Zr", 0.4378, 0.5991, 0.8511], ["Zr", 0.1047, 0.2893, 0.6415], ["O", 0.5626, 0.386, 0.6804], ["O", 0.3607, 0.0194, 0.6689], ["O", 0.8465, 0.6759, 0.5413], ["O", 0.5422, 0.7276, 0.8748], ["O", 0.0942, 0.5625, 0.8829], ["O", 0.3383, 0.2896, 0.7428], ["O", 0.0683, 0.2852, 0.941], ["O", 0.2469, 0.5109, 0.9476], ["O", 0.9349, 0.7157, 0.7171], ["O", 0.0577, 0.6525, 0.5846], ["O", 0.7469, 0.4692, 0.9398], ["O", 0.281, 0.4648, 0.596], ["Sc", 0.4908, 0.0793, 0.6262], ["O", 0.5185, 0.5123, 0.515], ["Zr", 0.3898, 0.4055, 0.6909], ["Sc", 0.1929, 0.3883, 0.8966], ["Sc", 0.1133, 0.8262, 0.7247], ["O", 0.3365, 0.0011, 0.5807], ["O", 0.0256, 0.7755, 0.9475], ["O", 0.2562, 0.8353, 0.5144], ["Zr", 0.2448, 0.9052, 0.6363], ["Sc", 0.4006, 0.6636, 0.738], ["O", 0.6387, 0.9408, 0.8668], ["Sc", 0.2651, 0.7987, 0.816], ["O", 0.5894, 0.1233, 0.6828], ["O", 0.8967, 0.8736, 0.8407], ["O", 0.7617, 0.4761, 0.5774]]}, "structure_after_r2scan": {"lattice_angstrom": [[11.106, 0.0, 0.0], [0.0, 11.106, 0.0], [0.0, 0.0, 30.151]], "sites_fractional": [["Si", 0.9595, 0.9504, 0.4633], ["Ge", 0.2541, 0.2529, 0.4639], ["Si", 0.0331, 0.5134, 0.4615], ["Ge", 0.2206, 0.747, 0.4634], ["Si", 0.5224, 0.0118, 0.4601], ["Ge", 0.7152, 0.2364, 0.4608], ["Si", 0.5398, 0.5356, 0.4621], ["Ge", 0.7542, 0.7454, 0.4461], ["Si", 0.1335, 0.3771, 0.4151], ["Ge", 0.3798, 0.1227, 0.4169], ["Si", 0.108, 0.8721, 0.4135], ["Ge", 0.3806, 0.6346, 0.4211], ["Si", 0.6141, 0.3785, 0.4143], ["Ge", 0.8789, 0.1247, 0.4226], ["Si", 0.6195, 0.8787, 0.4106], ["Ge", 0.8894, 0.6088, 0.4123], ["Si", 0.0039, 0.249, 0.3716], ["Ge", 0.2443, 0.0, 0.3703], ["Si", 0.0005, 0.7448, 0.3664], ["Ge", 0.2552, 0.5057, 0.37], ["Si", 0.4971, 0.2496, 0.3685], ["Ge", 0.7523, 0.0059, 0.3691], ["Si", 0.4991, 0.7501, 0.3682], ["Ge", 0.7461, 0.4953, 0.3678], ["Si", 0.1223, 0.125, 0.3223], ["Ge", 0.3778, 0.375, 0.3223], ["Si", 0.1223, 0.625, 0.3223], ["Ge", 0.3778, 0.875, 0.3223], ["Si", 0.6223, 0.125, 0.3223], ["Ge", 0.8778, 0.375, 0.3223], ["Si", 0.6223, 0.625, 0.3223], ["Ge", 0.8778, 0.875, 0.3223], ["Si", 0.0027, 0.0, 0.2763], ["Ge", 0.2472, 0.25, 0.2763], ["Si", 0.0027, 0.5, 0.2763], ["Ge", 0.2472, 0.75, 0.2763], ["Si", 0.5027, 0.0, 0.2763], ["Ge", 0.7472, 0.25, 0.2763], ["Si", 0.5027, 0.5, 0.2763], ["Ge", 0.7472, 0.75, 0.2763], ["Si", 0.1223, 0.375, 0.2302], ["Ge", 0.3778, 0.125, 0.2302], ["Si", 0.1223, 0.875, 0.2302], ["Ge", 0.3778, 0.625, 0.2302], ["Si", 0.6223, 0.375, 0.2302], ["Ge", 0.8778, 0.125, 0.2302], ["Si", 0.6223, 0.875, 0.2302], ["Ge", 0.8778, 0.625, 0.2302], ["Si", 0.0027, 0.25, 0.1842], ["Ge", 0.2472, 0.0, 0.1842], ["Si", 0.0027, 0.75, 0.1842], ["Ge", 0.2472, 0.5, 0.1842], ["Si", 0.5027, 0.25, 0.1842], ["Ge", 0.7472, 0.0, 0.1842], ["Si", 0.5027, 0.75, 0.1842], ["Ge", 0.7472, 0.5, 0.1842], ["Si", 0.1223, 0.125, 0.1381], ["Ge", 0.3778, 0.375, 0.1381], ["Si", 0.1223, 0.625, 0.1381], ["Ge", 0.3778, 0.875, 0.1381], ["Si", 0.6223, 0.125, 0.1381], ["Ge", 0.8778, 0.375, 0.1381], ["Si", 0.6223, 0.625, 0.1381], ["Ge", 0.8778, 0.875, 0.1381], ["Si", 0.996, 0.0098, 0.0912], ["Ge", 0.2512, 0.2441, 0.0917], ["Si", 0.9976, 0.5007, 0.0899], ["Ge", 0.2478, 0.7485, 0.0928], ["Si", 0.5023, 0.9979, 0.0929], ["Ge", 0.7485, 0.2538, 0.0897], ["Si", 0.502, 0.5006, 0.0922], ["Ge", 0.751, 0.7474, 0.0909], ["Si", 0.123, 0.3696, 0.047], ["Ge", 0.382, 0.1178, 0.0445], ["Si", 0.1148, 0.8749, 0.0507], ["Ge", 0.3888, 0.6335, 0.0461], ["Si", 0.6145, 0.3748, 0.0446], ["Ge", 0.8812, 0.1382, 0.0393], ["Si", 0.6255, 0.8775, 0.0479], ["Ge", 0.8716, 0.6217, 0.0392], ["Si", 0.042, 0.2351, 0.9942], ["Ge", 0.2379, 0.9915, 0.0023], ["Si", 0.0215, 0.7405, 0.0022], ["Ge", 0.239, 0.5143, 0.0074], ["Si", 0.5169, 0.2294, 0.9995], ["Ge", 0.7281, 0.0196, 0.0001], ["Si", 0.524, 0.747, 0.9999], ["Ge", 0.7113, 0.5169, 0.9936], ["O", 0.7268, 0.8813, 0.6721], ["Zr", 0.6992, 0.2212, 0.574], ["Sc", 0.4813, 0.3435, 0.7869], ["O", 0.4585, 0.9502, 0.5011], ["Sc", 0.4746, 0.6829, 0.6338], ["Sc", 0.5817, 0.0923, 0.8361], ["O", 0.8548, 0.8494, 0.4766], ["O", 0.3143, 0.7384, 0.604], ["O", 0.6474, 0.0499, 0.5911], ["Sc", 0.3082, 0.0623, 0.8346], ["Zr", 0.1185, 0.0759, 0.9144], ["O", 0.0943, 0.4508, 0.7542], ["O", 0.7735, 0.9578, 0.9502], ["O", 0.7183, 0.3027, 0.5135], ["O", 0.6207, 0.1352, 0.9838], ["O", 0.854, 0.3443, 0.7328], ["O", 0.2694, 0.2566, 0.656], ["O", 0.6523, 0.6318, 0.4742], ["O", 0.4572, 0.8245, 0.963], ["Sc", 0.7907, 0.9705, 0.8858], ["Sc", 0.972, 0.083, 0.7168], ["O", 0.3843, 0.8984, 0.8305], ["Zr", 0.4132, 0.3975, 0.5606], ["Sc", 0.4103, 0.8464, 0.5517], ["O", 0.2164, 0.0984, 0.7764], ["O", 0.5184, 0.5277, 0.5991], ["O", 0.0959, 0.2214, 0.7104], ["O", 0.9666, 0.9227, 0.7588], ["Zr", 0.1747, 0.5897, 0.6269], ["O", 0.7321, 0.2895, 0.6345], ["Zr", 0.8859, 0.76, 0.7854], ["O", 0.5354, 0.6976, 0.698], ["O", 0.957, 0.0612, 0.8876], ["O", 0.58, 0.7692, 0.5543], ["Sc", 0.4228, 0.2462, 0.8954], ["O", 0.1526, 0.9762, 0.8547], ["Zr", 0.9355, 0.4997, 0.7197], ["O", 0.12, 0.1079, 0.9883], ["O", 0.2343, 0.9511, 0.945], ["O", 0.3474, 0.4173, 0.878], ["Sc", 0.1845, 0.0169, 0.5395], ["O", 0.8571, 0.8894, 0.5866], ["O", 0.0742, 0.7358, 0.7975], ["Zr", 0.6802, 0.8657, 0.6033], ["Sc", 0.9222, 0.5151, 0.5621], ["O", 0.9851, 0.1661, 0.7855], ["O", 0.3335, 0.5712, 0.6725], ["Sc", 0.6667, 0.4659, 0.636], ["O", 0.2323, 0.1961, 0.8881], ["O", 0.3286, 0.3311, 0.5071], ["O", 0.7723, 0.533, 0.6859], ["O", 0.1117, 0.6285, 0.4805], ["O", 0.1187, 0.3618, 0.8326], ["O", 0.1389, 0.647, 0.9982], ["O", 0.8735, 0.1592, 0.5572], ["Zr", 0.1553, 0.664, 0.9243], ["Zr", 0.0796, 0.5421, 0.8139], ["O", 0.255, 0.5906, 0.8143], ["O", 0.9066, 0.573, 0.7874], ["Sc", 0.6566, 0.9884, 0.723], ["O", 0.7893, 0.109, 0.7287], ["O", 0.4404, 0.2865, 0.9599], ["O", 0.6753, 0.6827, 0.6273], ["Sc", 0.0158, 0.2557, 0.5362], ["O", 0.1454, 0.7435, 0.6644], ["Sc", 0.6825, 0.2484, 0.6977], ["O", 0.2623, 0.7846, 0.7453], ["O", 0.2862, 0.7237, 0.886], ["O", 0.1074, 0.1536, 0.5825], ["Sc", 0.9652, 0.7889, 0.5502], ["Zr", 0.8099, 0.24, 0.7907], ["O", 0.502, 0.8783, 0.6226], ["O", 0.0972, 0.9163, 0.5904], ["O", 0.1485, 0.1648, 0.4961], ["Sc", 0.9941, 0.0044, 0.8231], ["O", 0.5083, 0.2566, 0.5832], ["Sc", 0.259, 0.1159, 0.709], ["O", 0.0206, 0.9566, 0.5125], ["Sc", 0.5628, 0.8241, 0.8127], ["Sc", 0.4456, 0.8753, 0.8992], ["O", 0.6076, 0.2481, 0.8816], ["Sc", 0.6575, 0.6063, 0.548], ["Zr", 0.1444, 0.2738, 0.7744], ["O", 0.4345, 0.0617, 0.8885], ["O", 0.7685, 0.0991, 0.8315], ["Zr", 0.7227, 0.7101, 0.6957], ["O", 0.8197, 0.3626, 0.8387], ["O", 0.9807, 0.4337, 0.5029], ["O", 0.4205, 0.4786, 0.7477], ["O", 0.9572, 0.1442, 0.6517], ["O", 0.5574, 0.4662, 0.8358], ["O", 0.4485, 0.6922, 0.7952], ["O", 0.5687, 0.9852, 0.7799], ["Sc", 0.9562, 0.0428, 0.5981], ["O", 0.0106, 0.3671, 0.5876], ["O", 0.1209, 0.9749, 0.6903], ["Zr", 0.6875, 0.4017, 0.878], ["O", 0.6333, 0.264, 0.7689], ["O", 0.7099, 0.7805, 0.7621], ["O", 0.6232, 0.1085, 0.4759], ["O", 0.6134, 0.6421, 0.9817], ["O", 0.0651, 0.4684, 0.665], ["O", 0.4268, 0.2049, 0.8231], ["Zr", 0.4175, 0.5847, 0.8521], ["Zr", 0.0887, 0.2769, 0.6402], ["O", 0.545, 0.3714, 0.679], ["O", 0.3444, 0.0078, 0.6681], ["O", 0.8361, 0.6653, 0.5382], ["O", 0.5238, 0.7152, 0.8742], ["O", 0.0766, 0.5516, 0.8835], ["O", 0.3203, 0.2805, 0.7415], ["O", 0.0514, 0.2759, 0.9424], ["O", 0.232, 0.5024, 0.9481], ["O", 0.9191, 0.7037, 0.7165], ["O", 0.0449, 0.6422, 0.5829], ["O", 0.7309, 0.4621, 0.9389], ["O", 0.2716, 0.456, 0.5957], ["Sc", 0.4768, 0.0643, 0.6256], ["O", 0.5108, 0.5032, 0.5137], ["Zr", 0.3724, 0.3941, 0.6891], ["Sc", 0.1745, 0.3775, 0.8968], ["Sc", 0.0943, 0.8119, 0.7235], ["O", 0.326, 0.9907, 0.5808], ["O", 0.0169, 0.7712, 0.9493], ["O", 0.2489, 0.8258, 0.5138], ["Zr", 0.229, 0.8924, 0.6357], ["Sc", 0.3894, 0.6515, 0.7346], ["O", 0.6176, 0.9294, 0.8669], ["Sc", 0.255, 0.7775, 0.8124], ["O", 0.5745, 0.1067, 0.6828], ["O", 0.8766, 0.8617, 0.8407], ["O", 0.7529, 0.4692, 0.578]]}, "definitions": "The barrier for holes is the channel's valence edge less the insulator's, and that for electrons is the insulator's conduction edge less the channel's. By our own rule, the glass's valence edge passes over one filled level for every 20 anions, which in oxides usually puts it 0.2 to 0.7 eV under the highest, and with nitrogen can put it further. Its conduction edge passes over up to as many empty levels that are spread over fewer than ten atoms.", "run_times": ["r²SCAN and HSE06 on the channel's crystal in our DFT code (8 atoms): 40 s on 16 vCPUs (AMD EPYC).", "melt, quench and vibrations of the glass with PET-MAD, 6 runs (108 atoms): 1,836 to 2,384 s each on 4 vCPUs (AMD EPYC).", "r²SCAN relaxation of the glass in our DFT code, 6 runs (108 atoms): 117 to 609 s each on 16 vCPUs (AMD EPYC, Intel Xeon).", "levels of the glass in our DFT code, once with HSE06 and twice with dielectric-dependent PBE0, 6 runs (108 atoms): 247 to 283 s each on 16 vCPUs (AMD EPYC).", "melt and quench of the insulator on the channel with PET-MAD, 10 runs (220 atoms): 506 to 2,006 s each on 16 vCPUs (AMD EPYC, Intel Xeon).", "r²SCAN relaxation of the stack in our DFT code, 10 runs (220 atoms): 151 to 475 s each on 16 vCPUs (AMD EPYC, Intel Xeon)."]}